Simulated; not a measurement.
{"formula": "Hf2NbCo2", "space_group": "Immm", "property": "relaxed structure and formation energy", "method": {"name": "r²SCAN", "program": "dft", "known_error": "On alloys and other crystals with few anions or none in our tests, it missed measured formation enthalpies by 0.05 eV per atom and volumes by 1.5% on average. Its competing phases and elements may have used any of our builds. Put on one zero, their energies agreed within 0.13 meV per atom in nine of ten, but about one magnetic run in fifty ended in another state."}, "notes": ["A learned potential took the relaxation's first steps, and DFT finished it. No distortion of lower symmetry was looked for, except any that an order of spins or orbitals brings, so the crystal may be unstable against one.", "The values with spin–orbit coupling rest on a further run, with no atom moved. All the others leave it out.", "The hull is built from a list of measured and predicted phases of these elements, in the same method. Most of those were relaxed by a learned potential and then loosely by DFT, which in a few left the potential's cell as it was.", "In our tests the cohesive energies of 22 transition metals missed by 0.4 eV per atom on average, and a compound carries its elements' errors in proportion.", "The states at the Fermi level are averaged over about 0.1 eV.", "The formation energy is relative to hcp Hf, bcc Nb and ferromagnetic fcc Co (lower in r²SCAN than its usual form).", "Our list of phases has no other structure of this formula, so none was compared.", "r²SCAN puts the magnetic metals Cr, Fe and Co too low in energy beside many of their compounds, so one that has been made can seem unstable, most of all where that element is among its competing phases. In our tests, the formation energies of CoSb, Co₂P, Zr₂Co, HfCo₂, FeGe, FeSi and Cr₃Si lay about 0.1 to 0.2 eV per atom above measured ones, but those of Pt's alloys with Cr or Fe (CrPt₃, FePt, FePt₃ and Fe₃Pt) lay about as far below."], "values": {"formation_energy_eV_per_atom": -0.165, "energy_above_hull_meV_per_atom": 165, "cohesive_energy_eV_per_atom": 5.89, "band_gap_eV": 0.0, "states_at_fermi_level_per_eV_per_atom": 0.82, "unenhanced_sommerfeld_coefficient_mJ_per_K2_per_mol_of_atoms": 1.93, "density_g_per_cm3": 11.48, "volume_Å3_per_atom": 16.43, "magnetic_order": "none", "formation_energy_with_spin_orbit_eV_per_atom": -0.171, "band_gap_with_spin_orbit_eV": 0.0, "states_at_fermi_level_with_spin_orbit_per_eV_per_atom": 0.8, "dimensions_of_bonding": 3, "is_polar": false, "nearest_neighbours_Å": {"Nb–Co": 2.39, "Hf–Co": 2.79}, "neighbours": {"Hf": "6 Co (4 at 2.79 and 2 at 2.83 Å), 4 Nb (2 at 3.09 and 2 at 3.11 Å) and 5 Hf (1 at 3.27 and 4 at 3.36 Å)", "Nb": "4 Co at 2.39 Å and 8 Hf (4 at 3.09 and 4 at 3.11 Å) [icosahedron]", "Co": "2 Nb at 2.39 Å, 2 Co at 2.43 and 2.87 Å and 6 Hf (4 at 2.79 and 2 at 2.83 Å)"}, "shortest_distances_of_other_pairs_Å": {"Nb–Nb": 3.81}, "lowest_mixture_of_other_formulas": [{"formula": "HfCo", "space_group": "Pm-3m", "share_of_atoms": 0.8, "formation_energy_eV_per_atom": -0.412, "structure_is_from": "the Materials Project"}, {"formula": "Nb", "share_of_atoms": 0.2}], "energy_above_that_mixture_meV_per_atom": 165}, "structure": {"cell": {"a": 3.813, "b": 5.295, "c": 8.139}, "sites": [["Hf", "4i", 0, 0, 0.2991], ["Nb", "2b", 0, 0.5, 0.5], ["Co", "4g", 0, 0.2709, 0]], "relaxed_in": "r²SCAN", "before_relaxation": {"source": "a calculated one from the Alexandria database", "space_group": "Immm", "cell": {"a": 3.85, "b": 5.322, "c": 8.174}, "sites": [["Hf", "4i", 0, 0, 0.2987], ["Nb", "2b", 0, 0.5, 0.5], ["Co", "4g", 0, 0.2737, 0]]}}, "notes_on_the_results": {"notes": ["No lower state came from starting with parallel or opposed spins."]}, "run_times": {"relaxation_and_ground_state": ["The learned potential PET-OMat, first guess at the structure, which DFT may not use (5 atoms): 10 s on 4 vCPUs (Intel Xeon).", "r²SCAN single point, 9 runs: from 11 s (5 atoms, 576 k-points, light settings) to 47 s (10 atoms, 270 k-points, spin-polarised, light settings) on 4 vCPUs (Intel Xeon), summing to 3.3 min.", "r²SCAN single point, 3 runs (10 atoms, 288 k-points, spin-polarised, light settings): 22 to 26 s each on 16 vCPUs (Intel Xeon), summing to 72 s.", "r²SCAN relaxation (5 atoms, 576 k-points, 5 steps): 25 s on 4 vCPUs (Intel Xeon).", "r²SCAN relaxation (5 atoms, 1,080 k-points, 4 steps): 10 s on 16 vCPUs (Intel Xeon).", "r²SCAN single point with band energies (5 atoms, 576 k-points, bands at 408 k-points): 31 s on 4 vCPUs (Intel Xeon).", "r²SCAN single point with density of states (5 atoms, 288 k-points, 2,304-point k-mesh for the density of states): 23 s on 4 vCPUs (Intel Xeon).", "r²SCAN+SOC single point with density of states (5 atoms, 288 k-points, 2,304-point k-mesh for the density of states): 51 s on 16 vCPUs (Intel Xeon).", "Together these used 55 vCPU-minutes."]}}